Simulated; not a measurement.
{"formula": "LaMoN3", "space_group": "C2/c", "property": "Seebeck coefficient against doping and temperature", "of": {"carriers": "holes"}, "method": {"name": "Boltzmann equation at a constant relaxation time, on r²SCAN's bands with spin–orbit coupling", "program": "The DFT code and BoltzTraP2 26.3.1", "known_error": "In our only tests with gaps over 1 eV in r²SCAN, on three oxides and TiCoSb, whose gaps reach 2.2 eV, it fell short of all 14 measured coefficients, typically by a third."}, "notes": ["BoltzTraP2 interpolated the bands from 242 k-points that symmetry leaves distinct, and misses further points near the edges by about 2 meV.", "Each mass is that of one parabolic band with as many holes and the same conductivity or Seebeck coefficient.", "The values without an axis are for grains of all orientations side by side. In so low a symmetry the axes are the conductivity's principal ones, which are found anew at each doping and temperature.", "While one sign of carrier conducts, the coefficient depends on how the relaxation time changes with energy, and not on its length. The second set of values has scattering in proportion to the density of states, which in doped crystals missed measurements by more, nearly always falling short, and sometimes had the wrong sign.", "Doping only moves the Fermi level in the static crystal's bands, which is crude at 10²¹ per cm³. Phonon drag and polarons are left out, and whether the crystal can be so doped or so heated isn't calculated.", "The remaining notes are on the crystal's structure and ground state.", "The gap in r²SCAN is typically 20 to 30% too narrow, by our tests."], "caution": "Some of these results are doubtful; see the notes after them.", "values": {"net_doping_per_cm3": [1e+18, 1e+19, 1e+20, 1e+21], "seebeck_coefficient_microvolt_per_K": {"300 K": [710, 512, 316, 139], "600 K": [798, 599, 402, 209], "900 K": [839, 641, 443, 246]}, "seebeck_coefficient_with_scattering_by_density_of_states_microvolt_per_K": {"300 K": [641, 443, 248, 80], "600 K": [742, 544, 347, 159], "900 K": [798, 600, 402, 209]}, "seebeck_coefficient_by_axis_microvolt_per_K": {"best conducting": {"300 K": [694, 495, 299, 124], "600 K": [791, 592, 395, 208], "900 K": [838, 640, 442, 247]}, "second": {"300 K": [746, 548, 351, 163], "600 K": [812, 613, 414, 214], "900 K": [842, 644, 445, 246]}, "third": {"300 K": [701, 503, 308, 131], "600 K": [788, 590, 392, 200], "900 K": [836, 638, 439, 244]}}, "conductivity_over_relaxation_time_1e18_per_ohm_m_s": {"300 K": [0.01, 0.1, 0.99, 8.1], "600 K": [0.0066, 0.065, 0.65, 5.9], "900 K": [0.0049, 0.049, 0.49, 4.6]}, "conductivity_over_relaxation_time_by_axis_1e18_per_ohm_m_s": {"best conducting": {"300 K": [0.016, 0.16, 1.6, 12], "600 K": [0.0095, 0.095, 0.94, 8.4], "900 K": [0.007, 0.07, 0.7, 6.6]}, "second": {"300 K": [0.0087, 0.087, 0.87, 8.4], "600 K": [0.0069, 0.069, 0.68, 6.4], "900 K": [0.0053, 0.053, 0.53, 5.0]}, "third": {"300 K": [0.0054, 0.054, 0.52, 4.1], "600 K": [0.0032, 0.032, 0.32, 2.8], "900 K": [0.0023, 0.023, 0.23, 2.2]}}, "fermi_level_below_the_valence_band_top_eV": {"300 K": [-0.15, -0.1, -0.03, 0.04], "600 K": [-0.37, -0.25, -0.13, -0.01], "900 K": [-0.61, -0.43, -0.25, -0.07]}, "conductivity_mass_in_electron_masses": {"300 K": [2.8, 2.8, 2.8, 3.5], "600 K": [4.3, 4.3, 4.3, 4.8], "900 K": [5.8, 5.8, 5.8, 6.2]}, "seebeck_mass_in_electron_masses": {"300 K": [5.3, 5.3, 5.4, 5.5], "600 K": [5.3, 5.3, 5.3, 5.2], "900 K": [4.8, 4.8, 4.8, 4.7]}, "highest_power_factor_over_relaxation_time_1e10_W_per_m_K2_s": {"300 K": 16, "600 K": 26, "900 K": 28}, "doping_at_that_power_factor_per_cm3": {"300 K": 7e+20, "600 K": 1e+21, "900 K": 1e+21}, "seebeck_coefficient_at_that_power_factor_microvolt_per_K": {"300 K": 165, "600 K": 209, "900 K": 246}, "gap_of_these_bands_eV": 2.41}, "structure": {"cell": {"a": 10.797, "b": 10.099, "c": 6.294, "beta": 107.72}, "sites": [["La", "4e", 0, 0.0927, 0.25], ["La", "4e", 0, 0.6833, 0.25], ["Mo", "8f", 0.2093, 0.4102, 0.2539], ["N", "8f", 0.1149, 0.112, 0.6545], ["N", "8f", 0.1333, 0.2594, 0.1453], ["N", "8f", 0.1506, 0.4778, 0.4986]], "relaxed_in": "r²SCAN", "starting_structure": "a calculated one from the Materials Project"}, "ground_state": {"method": "r²SCAN", "program": "dft", "energy_above_hull_meV_per_atom": 0, "magnetic_order": "none"}, "notes_on_the_results": {"notes": ["The bands have a gap of 2.41 eV, against a gap of 2.41 eV without spin–orbit coupling. r²SCAN puts empty f bands too low and filled ones too high, so these results would be unreliable if the narrow f bands of La lay near a band edge, which this calculation doesn't tell.", "Within 0.3 eV of their top, the valence bands have maxima at the zone-boundary point k = (0.5, 0.5, 0) (2 valleys), at Γ (one valley, 0.04 eV lower), at a point near k = (0.43, 0, 0.13) (2 valleys, 0.07 eV lower), at the zone-boundary point k = (0.5, 0.5, 0) (2 valleys, 0.09 eV lower) and further off at other points. Here k is in the reciprocal axes of the conventional cell. Valleys with a barrier of under 15 meV between them count as one.", "The highest power factor is sought among the dopings of 10¹⁷ to 10²¹ per cm³ that give the coefficient the carriers' own sign, and leave the Fermi level within 0.5 eV of the gap. At 600 and 900 K it is still rising at one of those limits."]}, "run_times": {"this_property": ["r²SCAN+SOC single point with band energies, 3 runs (20 atoms, 36 k-points): from 54 s (bands at 39 k-points) to 2.1 min (bands at 118 k-points) on 16 vCPUs (Intel Xeon), summing to 5.1 min.", "BoltzTraP2, band interpolation and Boltzmann transport (20 atoms, 20 bands, 242 irreducible k-points): 6 s on 4 vCPUs (AMD EPYC).", "BoltzTraP2, band interpolation and search for valleys (20 atoms, 20 bands, 242 irreducible k-points): 3 s on 4 vCPUs (AMD EPYC).", "Together these used 82 vCPU-minutes."]}}